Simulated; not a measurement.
{"formula": "Sr5Ca2Sn3N2", "space_group": "Cmmm", "property": "electric field gradients and quadrupole couplings", "method": {"name": "r²SCAN", "program": "dft", "known_error": "In our tests on 74 crystals, 83 quadrupole couplings of various elements lay typically 10% from the measured ones, and within 25% four times in five, though small ones can be far off."}, "notes": ["The gradients are for atoms at rest. Vzz is the tensor's principal value of largest size. A coupling is the size of eQVzz/h, for the isotope's tabulated quadrupole moment Q (Stone, IAEA, INDC(NDS)-0833, 2021). A site's number counts its element's sites in the structure's order.", "Spin–orbit coupling is left out, which can move the gradients at and beside Sn. In our tests it moved some heavy elements' by next to nothing, and Bi's in Bi₂Se₃ by over half."], "caution": "Some of these results are doubtful; see the notes after them.", "values": {"sites": {"Sr1": {"Vzz_1e21_V_per_m2": -12.5, "asymmetry": 0.1, "isotope": "87Sr", "quadrupole_coupling_size_MHz": 92.4, "highest_NQR_line_MHz": 15.4}, "Sr2": {"Vzz_1e21_V_per_m2": -10.2, "asymmetry": 0.28, "isotope": "87Sr", "quadrupole_coupling_size_MHz": 75.0, "highest_NQR_line_MHz": 12.4}, "Sr3": {"Vzz_1e21_V_per_m2": -18.4, "asymmetry": 0.0, "isotope": "87Sr", "quadrupole_coupling_size_MHz": 135, "highest_NQR_line_MHz": 22.6}, "Ca": {"Vzz_1e21_V_per_m2": -7.88, "asymmetry": 0.1, "isotope": "43Ca", "quadrupole_coupling_size_MHz": 7.77, "highest_NQR_line_MHz": 1.66}, "Sn1": {"Vzz_1e21_V_per_m2": -5.53, "asymmetry": 0.97}, "Sn2": {"Vzz_1e21_V_per_m2": -29.7, "asymmetry": 0.45}, "N": {"Vzz_1e21_V_per_m2": 1.9, "asymmetry": 0.1, "Vzz_axis": "along c (towards a neighbouring Ca)", "isotope": "14N", "quadrupole_coupling_size_MHz": 0.94, "highest_NQR_line_MHz": 0.729}}}, "structure": {"cell": {"a": 5.156, "b": 25.812, "c": 5.016}, "sites": [["Sr", "2a", 0, 0, 0], ["Sr", "4i", 0, 0.1978, 0], ["Sr", "4i", 0, 0.4021, 0], ["Ca", "4j", 0, 0.0925, 0.5], ["Sn", "2c", 0.5, 0, 0.5], ["Sn", "4j", 0, 0.2889, 0.5], ["N", "4i", 0, 0.1029, 0]], "relaxed_in": "r²SCAN", "starting_structure": "a calculated one from the Open Quantum Materials Database"}, "ground_state": {"method": "r²SCAN", "program": "dft", "energy_above_hull_meV_per_atom": 27, "magnetic_order": "none"}, "notes_on_the_results": {"notes": ["By Löwdin's projections, N's p orbital along the axis of Vzz holds 1.38 electrons, and the two across it 1.44 each on average. These counts move charge from anions to cations, so they compare only between sites with like neighbours, and to about 0.03 electron. In our tests an imbalance of under 0.2 electron followed the gradient poorly.", "At Sr1, Sr2, Sr3, Ca, Sn1 and Sn2, a coarser mesh of k-points may change the gradient by up to a quarter, or by 0.04 × 10²¹ V/m² where it is small.", "Where the asymmetry is near 1, Vzz's sign and axis say little.", "The remaining notes are on the crystal's structure and ground state.", "Another structure of this formula, one from OQMD in space group Cmmm too but with its atoms arranged differently, lies 22 meV per atom below the crystal."]}, "run_times": {"this_property": ["r²SCAN single point with electric field gradients, 2 runs (12 atoms): 8 s (288 k-points) and 10 s (560 k-points) on 16 vCPUs (AMD EPYC).", "r²SCAN single point (12 atoms, 288 k-points): 14 s on 16 vCPUs (Intel Xeon).", "Together these used 8.5 vCPU-minutes."]}}